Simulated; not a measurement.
{"formula": "C9H13N5O5", "space_group": "P2_1", "property": "band gap", "method": {"name": "HSE06, without phonons or spin–orbit coupling, but for the values that name the coupling", "program": "dft", "known_error": "In our tests on 150 semiconductors to which it gave 1 to 4 eV, HSE06 missed the measured gap by 0.3 eV on average, and was up to about 1 eV too narrow in ionic ones."}, "notes": ["Coordinates of k are in the reciprocal axes of the conventional cell."], "structure": {"cell": {"a": 8.368, "b": 6.449, "c": 11.079, "beta": 112.1}, "sites": [["C", "2a", 0.0948, 0.0103, 0.344], ["C", "2a", 0.1055, 0.5, 0.5416], ["C", "2a", 0.1848, 0.0819, 0.8792], ["C", "2a", 0.2082, 0.6047, 0.7677], ["C", "2a", 0.2322, 0.9583, 0.0039], ["C", "2a", 0.278, 0.5553, 0.5466], ["C", "2a", 0.2912, 0.7357, 0.9891], ["C", "2a", 0.3186, 0.6138, 0.1126], ["C", "2a", 0.4029, 0.6315, 0.6687], ["H", "2a", 0.0157, 0.4332, 0.0235], ["H", "2a", 0.0544, 0.5926, 0.8746], ["H", "2a", 0.1061, 0.8896, 0.2788], ["H", "2a", 0.0709, 0.0189, 0.8016], ["H", "2a", 0.1303, 0.1609, 0.3167], ["H", "2a", 0.1783, 0.9739, 0.4435], ["H", "2a", 0.1578, 0.2406, 0.8989], ["H", "2a", 0.2902, 0.0827, 0.8436], ["H", "2a", 0.3406, 0.0303, 0.0814], ["H", "2a", 0.3615, 0.2634, 0.2426], ["H", "2a", 0.4151, 0.7468, 0.9779], ["H", "2a", 0.4204, 0.1819, 0.407], ["H", "2a", 0.4335, 0.6386, 0.305], ["O", "2a", -0.0122, 0.4396, 0.4445], ["O", "2a", 0.0944, 0.9505, 0.0498], ["O", "2a", 0.2386, 0.4541, 0.1145], ["O", "2a", 0.4339, 0.6978, 0.2142], ["O", "2a", 0.4435, 0.6059, 0.4311], ["N", "2a", 0.081, 0.5251, 0.6595], ["N", "2a", 0.1719, 0.6331, 0.8744], ["N", "2a", 0.2959, 0.5491, 0.4329], ["N", "2a", 0.3646, 0.6539, 0.7742], ["N", "2a", 0.441, 0.1844, 0.3226]], "relaxed_in": "r²SCAN+rVV10", "starting_structure": "a measured one from the Crystallography Open Database"}, "values": {"band_gap_eV": 3.58, "gap_type": "direct", "valence_top_at": "zone-boundary point k = (0.5, 0, −0.5)", "conduction_bottom_at": "zone-boundary point k = (0.5, 0, −0.5)", "least_direct_gap_eV": 3.58, "band_gap_with_spin_orbit_eV": 3.58}, "ground_state": {"method": "r²SCAN+rVV10", "program": "dft", "energy_above_hull_meV_per_atom": 229, "band_gap_eV": 2.32, "magnetic_order": "none"}, "notes_on_the_results": {"notes": ["The conduction bands are as low at Γ, to within 0.01 eV.", "Spin–orbit coupling doesn't change the gap in r²SCAN on this structure, and so is taken not to change HSE06's."]}, "run_times": {"this_property": ["HSE06 single point with band energies (64 atoms, 18 k-points, bands at 6 k-points): 40 s on 16 vCPUs (AMD EPYC).", "r²SCAN single point, 2 runs (64 atoms): 6 s (18 k-points) and 28 s (72 k-points) on 16 vCPUs.", "r²SCAN single point with band energies, 2 runs (64 atoms, 18 k-points): 9 s (bands at 12 k-points) and 19 s (bands at 56 k-points) on 16 vCPUs (AMD EPYC).", "r²SCAN+SOC single point with band energies (64 atoms, 18 k-points, with a search for the band edges over many further k-points): 93 s on 16 vCPUs (AMD EPYC).", "Together these used 52 vCPU-minutes.", "Of these, the runs added for a study of the band edges with spin–orbit coupling (methods run: r²SCAN, r²SCAN+SOC) used 41 vCPU-minutes.", "A calculation may also rest on runs that weren't added for it."]}}